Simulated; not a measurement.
{"formula": "SrGe2O5", "space_group": "P-1", "property": "spin–orbit splittings at the band edges", "method": {"name": "r²SCAN with spin–orbit coupling", "program": "dft", "known_error": "In our tests on 11 semiconductors with no atom heavier than tellurium, r²SCAN's split-off energies were typically 5% under the measured ones (in Carrier and Wei, arXiv:cond-mat/0403409), while its gaps are usually too narrow, and its spin splittings have had only one test against measurement (Sakano et al., arXiv:1205.3005)."}, "notes": ["The bands, and so the gap, were made self-consistent with spin–orbit coupling, with no atom moved.", "The crystal has an inversion, which with time reversal keeps every level twofold, so no band's spins are split.", "Coordinates of k are in the reciprocal axes of the conventional cell.", "The remaining notes are on the crystal's structure and ground state.", "The gap in r²SCAN is typically 20 to 30% too narrow, by our tests."], "structure": {"cell": {"a": 5.565, "b": 5.632, "c": 6.936, "alpha": 105.64, "beta": 101.31, "gamma": 106.67}, "sites": [["Sr", "2i", 0.3459, 0.6777, 0.2216], ["Ge", "1a", 0, 0, 0], ["Ge", "1b", 0, 0, 0.5], ["Ge", "2i", 0.3018, 0.6818, 0.7314], ["O", "2i", 0.0385, 0.9141, 0.2362], ["O", "2i", 0.0797, 0.695, 0.8798], ["O", "2i", 0.2444, 0.3592, 0.5698], ["O", "2i", 0.2899, 0.8852, 0.5803], ["O", "2i", 0.3885, 0.2244, 0.0834]], "relaxed_in": "r²SCAN", "starting_structure": "a guess, made by putting other elements into another crystal's structure, and relaxing or resizing it with learned potentials"}, "values": {"r²SCAN_gap_without_the_coupling_eV": 3.21, "r²SCAN_gap_with_the_coupling_eV": 3.21, "valence_top_at": "near k = (0.17, 0.17, −0.17)", "conduction_bottom_at": "Γ", "valence_spin_splitting_meV": 0, "valence_spin_splitting_coefficient_α_eV_Å": 0, "conduction_spin_splitting_meV": 0, "conduction_spin_splitting_coefficient_α_eV_Å": 0}, "ground_state": {"method": "r²SCAN", "program": "dft", "energy_above_hull_meV_per_atom": 10, "magnetic_order": "none"}, "notes_on_the_results": {"notes": ["Without the coupling, neither edge is a threefold level that lies clear of the other bands, so no split-off energy is given."]}, "run_times": {"this_property": ["r²SCAN+SOC single point with band energies (16 atoms, 48 k-points, with a search for the band edges over many further k-points): 14 s on 16 vCPUs (AMD EPYC)."]}}